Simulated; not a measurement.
{"formula": "CuMgVO4", "space_group": "Cmcm", "property": "effective masses", "method": {"name": "r²SCAN without spin–orbit coupling or phonons, as the bare bands' conductivity masses, averaged over each edge's carriers at 300 K", "program": "The DFT code and BoltzTraP2 26.3.1"}, "notes": ["A carrier's mass is the harmonic mean over directions.", "The distance to the next band is the least at one k-point, among the states within 0.1 eV of the edge.", "Coordinates of k are in the reciprocal axes of the conventional cell.", "The remaining notes are on the crystal's structure and ground state.", "r²SCAN binds monovalent Cu in oxides too weakly against divalent Cu and the metal, by about 0.1 eV for each Cu atom in our test against measurement. So it makes Cu₂O unstable against CuO and Cu, though the real one is stable.", "r²SCAN puts Cu's and Ag's filled d levels too high, so such a compound's gap is typically 0.8 to 1.5 eV too narrow, and can close."], "caution": "Some of these results are doubtful; see the notes after them.", "structure": {"cell": {"a": 5.7, "b": 8.625, "c": 6.245}, "sites": [["Cu", "4c", 0, 0.3363, 0.25], ["Mg", "4a", 0, 0, 0], ["V", "4c", 0, 0.6436, 0.25], ["O", "8f", 0, 0.2412, 0.5299], ["O", "8g", 0.2479, 0.0231, 0.25]], "relaxed_in": "r²SCAN", "starting_structure": "a calculated one from the Materials Project"}, "values": {"electron_mass_mₑ": 5.9, "electron_masses_by_direction_mₑ": {"along c": 3.0, "along a": 8.8, "along b": 17}, "electron_density_of_states_mass_mₑ": 7.3, "effective_density_of_conduction_states_at_300_K_per_cm3": 5e+20, "conduction_bottom_at": "Γ", "distance_to_the_next_conduction_band_eV": 0.22, "hole_mass_mₑ": 3.3, "hole_masses_by_direction_mₑ": {"along c": 2.4, "along b": 3.0, "along a": 7.0}, "hole_density_of_states_mass_mₑ": 7.9, "effective_density_of_valence_states_at_300_K_per_cm3": 5.6e+20, "valence_top_at": "near k = (0, 1, 0.4)", "distance_to_the_next_valence_band_eV": 0.0}, "ground_state": {"method": "r²SCAN", "program": "dft", "energy_above_hull_meV_per_atom": 19, "magnetic_order": "none"}, "notes_on_the_results": {"notes": ["The gap of these bands, 1.36 eV, is well under HSE06's with spin–orbit coupling, 2.62, so their edges may be other states than the real ones, or have other shapes."], "on_the_method": {"known_error": "We have no test on bands as narrow as its electrons' and holes', whose masses depend strongly on the functional, and whose real carriers often hop as small polarons."}}, "run_times": {"this_property": ["r²SCAN single point with band energies, 3 runs (14 atoms, 60 k-points): from 4 s (bands at 1 k-point) to 10 s (bands at 69 k-points) on 4 vCPUs (AMD EPYC), summing to 20 s.", "r²SCAN single point with band energies, 4 runs (14 atoms, 60 k-points): from 7 s to 12 s (both of those: bands at 320 k-points) on 16 vCPUs, summing to 37 s.", "BoltzTraP2, band interpolation and Boltzmann transport (14 atoms, 8 bands, 621 irreducible k-points): 32 s on 4 vCPUs (AMD EPYC).", "Together these used 13 vCPU-minutes."]}}